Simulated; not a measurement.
{"material": "amorphous W₅₀Ni₂₅P₂₅", "nominal_atomic_percent": {"Ni": 25.0, "P": 25.0, "W": 50.0}, "how_its_cells_were_made": "The learned potential PET-MAD-S 1.6 cooled 6 melts of about 96 atoms (starting temperature 2500 to 2700 K) at 27 to 30 K/ps, with its pressure corrected to DFT's, to 45% of their starting temperature, and then to 300 K in a few ps. VASP, in r²SCAN at one k-point, without spin, then relaxed each glass's atoms and volume at 0 K. So fast a quench leaves more disorder than a real glass has, and the composition may really crystallise or unmix.", "cell": "Number 6 of 6. One cell's values scatter about the glass's.", "atoms_in_the_cell": {"Ni": 24, "P": 24, "W": 48}, "structure": {"method": "A learned potential's quench, relaxed in r²SCAN by VASP.", "cubic_cell_side_angstrom": 10.974, "positions_angstrom": {"Ni": [[8.74, 2.42, 2.88], [7.37, 10.81, 0.35], [0.37, 1.27, 4.96], [0.55, 4.89, 2.75], [9.09, 8.69, 7.71], [4.8, 6.85, 2.09], [6.29, 3.87, 3.82], [7.52, 4.48, 10.78], [0.06, 9.54, 4.93], [5.19, 1.53, 7.3], [6.08, 6.58, 10.97], [4.38, 8.64, 3.74], [9.24, 6.52, 6.37], [3.34, 6.11, 0.42], [8.26, 2.23, 10.33], [3.15, 3.33, 10.41], [8.94, 3.89, 6.29], [3.18, 9.35, 1.49], [3.51, 4.63, 6.51], [2.13, 8.55, 8.3], [8.64, 10.78, 9.2], [9.11, 7.9, 4.25], [9.88, 0.14, 3.36], [8.39, 6.22, 1.46]], "P": [[7.68, 4.26, 2.08], [9.86, 1.56, 9.12], [4.73, 10.65, 2.81], [7.41, 4.34, 8.56], [8.82, 9.58, 5.53], [7.77, 0.37, 2.6], [9.92, 6.17, 10.84], [9.95, 2.95, 4.56], [7.37, 5.51, 5.31], [4.33, 4.71, 3.15], [2.5, 6.12, 5.45], [6.15, 2.04, 5.32], [5.04, 8.79, 5.87], [0.35, 8.77, 7.07], [2.41, 6.5, 9.22], [6.41, 0.48, 9.0], [2.2, 2.43, 3.83], [5.98, 6.86, 8.66], [2.68, 10.0, 10.26], [4.38, 2.1, 0.73], [3.94, 3.15, 8.06], [7.66, 7.97, 0.36], [1.59, 8.64, 3.17], [10.72, 5.09, 7.01]], "W": [[2.27, 10.95, 3.73], [4.2, 8.14, 10.01], [6.71, 2.15, 1.34], [0.5, 10.04, 1.61], [7.87, 2.03, 7.68], [0.72, 2.55, 10.4], [2.5, 6.46, 2.93], [4.89, 6.28, 4.79], [0.47, 10.7, 9.61], [6.86, 9.61, 4.09], [1.7, 4.28, 8.35], [6.94, 7.61, 6.6], [6.82, 9.0, 9.33], [1.35, 8.02, 10.91], [4.42, 2.0, 3.17], [4.25, 10.05, 8.0], [6.91, 7.11, 3.32], [9.24, 5.23, 3.8], [10.97, 6.86, 8.64], [1.0, 4.13, 5.24], [6.89, 10.39, 6.92], [4.52, 0.06, 5.27], [2.3, 0.97, 0.89], [0.34, 6.84, 4.69], [5.99, 4.11, 6.69], [9.77, 8.8, 10.45], [2.81, 2.12, 6.09], [0.3, 2.04, 2.38], [1.75, 10.85, 6.74], [8.81, 9.12, 2.02], [2.76, 1.18, 8.87], [2.5, 8.56, 5.55], [4.07, 7.04, 7.27], [8.31, 6.63, 9.08], [5.83, 9.02, 1.4], [8.47, 1.16, 5.28], [1.1, 5.21, 10.96], [10.74, 7.25, 2.06], [9.8, 4.17, 9.08], [5.17, 4.43, 0.95], [4.45, 5.18, 9.24], [4.85, 10.93, 10.7], [0.21, 2.41, 7.29], [5.76, 2.73, 9.66], [9.73, 0.69, 0.72], [9.95, 3.89, 1.0], [10.03, 0.05, 7.1], [2.54, 3.77, 1.81]]}}, "density": {"method": "The volume that VASP's r²SCAN gave after the learned potential's quench.", "known_error": "Against 31 measured amorphous metals it was 3% high on average, and its root-mean-square error in a change was 9%.", "g_per_cm3": 13.8}, "resistivity": {"method": "Calculated by the Kubo–Greenwood formula, in r²SCAN without spin, by our plane-wave PAW DFT code, at 500 eV on a shifted 3×3×3 mesh. The formula's delta function is broadened to a half-width of 0.1 eV at 1/e of its height. The conductivity is averaged over the axes. The structure is VASP's relaxed one, with no thermal motion, so the temperature enters only by the Fermi function. Spin–orbit coupling, localisation beyond the cell, and a real sample's impurities, voids and surfaces are left out.", "known_error": "It narrowly missed our bar on 93 measured amorphous metals with under 40% of Mn, Fe and Co. It was about 10% low on average, and the root-mean-square error of the logarithm was 26% (32% among films), against 53% for one constant. By a split made afterwards, the 71 that are based on transition metals give 21% against 28%, with 83% of clearly different pairs in the right order, where our bar is 85%. All ten that measure over 300 µΩ cm came out at 0.4 to 0.7 of that. Only one of the 93 held nitrogen, and none was a boride or phosphide of an early transition metal.", "at_300_k_microohm_cm": 188.0, "at_other_broadenings_microohm_cm": {"0.05 eV": 207.0, "0.2 eV": 180.0, "0.4 eV": 174.0}, "notes_on_the_results": {"cautions": ["Among the checked alloys that were calculated at 100 to 200 µΩ cm, one constant did as well as this method (22%), so a small difference from another such alloy may not be real."]}}, "density_of_states": {"method": "Our sums over the same levels, in r²SCAN without spin, by our plane-wave PAW DFT code, each broadened by exp(−x²/s²) with s = 0.15 eV, and counting both spins.", "known_error": "It wasn't checked against measurements. A measured Sommerfeld coefficient is larger than the bare one, by the electrons' coupling to vibrations and spins.", "at_the_fermi_level_per_ev_and_atom": 0.57}, "run_times": ["r²SCAN ground state and Kubo–Greenwood sums in our DFT code (96 atoms): 200 s on 16 vCPUs (AMD EPYC)."]}